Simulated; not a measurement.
{"formula": "Li2(BH4)(NH2)", "space_group": "R-3", "property": "shifts of the vibrations at Γ with pressure", "method": {"name": "harmonic modes at Γ, from force constants by perturbation theory in r²SCAN, in cells with 2% less and more volume, with the shape and atoms relaxed", "program": "The DFT code, with our own scripts for the modes and their slopes", "known_error": "In our tests on 14 insulators without moments, half of 62 measured slopes, all under 10 cm⁻¹ per GPa, were met within 0.4, and nine in ten within 1.1."}, "notes": ["A Grüneisen parameter is −d ln ν/d ln V, and a slope is that times the frequency over the bulk modulus, both at zero pressure and 0 K.", "In our tests, two codes' Grüneisen parameters differed by up to 0.15 for lines above 170 cm⁻¹, and mostly by up to 0.4 for those from 90 to 150, and none under 90 was compared. For a line near 90 cm⁻¹ that pressure softens fast, they were −5.9 and −4.4.", "Polar modes are taken at their transverse frequencies.", "The remaining notes are on the crystal's structure and ground state.", "The gap in r²SCAN is typically 20 to 30% too narrow, by our tests."], "values": {"highest_mode_slope_cm-1_per_GPa": 8.1, "highest_mode_gruneisen_parameter": 0.03, "least_gruneisen_parameter_of_modes_from_50_cm-1": null, "modes": [{"frequency_cm-1": 95, "symmetry": "Au", "allowed_in": "infrared", "gruneisen_parameter": 1.6, "slope_cm-1_per_GPa": 11.0, "kinetic_energy_and_motion": "B 39%, Li 24%, H 20%"}, {"frequency_cm-1": 98, "symmetry": "Eg", "allowed_in": "Raman", "gruneisen_parameter": null, "slope_cm-1_per_GPa": null, "kinetic_energy_and_motion": "N 49%, H 28%, Li 21%; shifts NH₂ groups"}, {"frequency_cm-1": 117, "symmetry": "Ag", "allowed_in": "Raman", "gruneisen_parameter": 0.5, "slope_cm-1_per_GPa": 4.4, "kinetic_energy_and_motion": "B 50%, H 29%; shifts BH₄ groups"}, {"frequency_cm-1": 121, "symmetry": "Eu", "allowed_in": "infrared", "gruneisen_parameter": null, "slope_cm-1_per_GPa": null, "kinetic_energy_and_motion": "H 37%, N 25%, Li 19%"}, {"frequency_cm-1": 127, "symmetry": "Eg", "allowed_in": "Raman", "gruneisen_parameter": 0.4, "slope_cm-1_per_GPa": 3.4, "kinetic_energy_and_motion": "N 43%, Li 34%"}, {"frequency_cm-1": 131, "symmetry": "Ag", "allowed_in": "Raman", "gruneisen_parameter": null, "slope_cm-1_per_GPa": null, "kinetic_energy_and_motion": "H 44%, N 29%, Li 20%"}, {"frequency_cm-1": 139, "symmetry": "Eu", "allowed_in": "infrared", "gruneisen_parameter": null, "slope_cm-1_per_GPa": null, "kinetic_energy_and_motion": "Li 30%, H 27%, B 26%"}, {"frequency_cm-1": 149, "symmetry": "Ag", "allowed_in": "Raman", "gruneisen_parameter": 0.7, "slope_cm-1_per_GPa": 7.0, "kinetic_energy_and_motion": "Li 32%, B 27%, N 25%"}, {"frequency_cm-1": 154, "symmetry": "Au", "allowed_in": "infrared", "gruneisen_parameter": 0.9, "slope_cm-1_per_GPa": 9.7, "kinetic_energy_and_motion": "B 45%, H 23%, Li 19%; shifts BH₄ groups"}, {"frequency_cm-1": 168, "symmetry": "Eg", "allowed_in": "Raman", "gruneisen_parameter": 1.5, "slope_cm-1_per_GPa": 18.1, "kinetic_energy_and_motion": "B 48%, H 34%; shifts BH₄ groups"}, {"frequency_cm-1": 172, "symmetry": "Au", "allowed_in": "infrared", "gruneisen_parameter": null, "slope_cm-1_per_GPa": null, "kinetic_energy_and_motion": "N 34%, H 30%, Li 26%"}, {"frequency_cm-1": 194, "symmetry": "Eu", "allowed_in": "infrared", "gruneisen_parameter": 1.38, "slope_cm-1_per_GPa": 19.0, "kinetic_energy_and_motion": "B 52%, H 27%, Li 15%; shifts BH₄ groups"}, {"frequency_cm-1": 200, "symmetry": "Au", "allowed_in": "infrared", "gruneisen_parameter": null, "slope_cm-1_per_GPa": null, "kinetic_energy_and_motion": "N 36%, H 35%, Li 18%"}, {"frequency_cm-1": 200, "symmetry": "Ag", "allowed_in": "Raman", "gruneisen_parameter": null, "slope_cm-1_per_GPa": null, "kinetic_energy_and_motion": "Li 51%, H 31%, B 17%"}, {"frequency_cm-1": 202, "symmetry": "Eg", "allowed_in": "Raman", "gruneisen_parameter": 0.31, "slope_cm-1_per_GPa": 4.4, "kinetic_energy_and_motion": "B 38%, Li 35%, H 20%"}, {"frequency_cm-1": 222, "symmetry": "Au", "allowed_in": "infrared", "gruneisen_parameter": 1.51, "slope_cm-1_per_GPa": 24.0, "kinetic_energy_and_motion": "Li 81%"}, {"frequency_cm-1": 230, "symmetry": "Eg", "allowed_in": "Raman", "gruneisen_parameter": null, "slope_cm-1_per_GPa": null, "kinetic_energy_and_motion": "Li 56%, H 31%"}, {"frequency_cm-1": 231, "symmetry": "Eu", "allowed_in": "infrared", "gruneisen_parameter": 1.26, "slope_cm-1_per_GPa": 20.6, "kinetic_energy_and_motion": "Li 42%, H 31%, B 21%"}, {"frequency_cm-1": 241, "symmetry": "Ag", "allowed_in": "Raman", "gruneisen_parameter": 0.89, "slope_cm-1_per_GPa": 15.3, "kinetic_energy_and_motion": "Li 29%, H 27%, B 23%"}, {"frequency_cm-1": 248, "symmetry": "Au", "allowed_in": "infrared", "gruneisen_parameter": 1.21, "slope_cm-1_per_GPa": 21.4, "kinetic_energy_and_motion": "Li 61%, B 21%, H 17%"}, {"frequency_cm-1": 250, "symmetry": "Ag", "allowed_in": "Raman", "gruneisen_parameter": 1.15, "slope_cm-1_per_GPa": 20.5, "kinetic_energy_and_motion": "Li 40%, B 39%, H 19%"}, {"frequency_cm-1": 254, "symmetry": "Eu", "allowed_in": "infrared", "gruneisen_parameter": 1.31, "slope_cm-1_per_GPa": 23.7, "kinetic_energy_and_motion": "H 45%, Li 30%"}, {"frequency_cm-1": 262, "symmetry": "Eg", "allowed_in": "Raman", "gruneisen_parameter": 1.35, "slope_cm-1_per_GPa": 25.2, "kinetic_energy_and_motion": "B 34%, Li 30%, H 19%"}, {"frequency_cm-1": 271, "symmetry": "Eg", "allowed_in": "Raman", "gruneisen_parameter": 1.12, "slope_cm-1_per_GPa": 21.7, "kinetic_energy_and_motion": "Li 44%, H 29%, N 16%"}, {"frequency_cm-1": 281, "symmetry": "Ag", "allowed_in": "Raman", "gruneisen_parameter": 1.41, "slope_cm-1_per_GPa": 28.1, "kinetic_energy_and_motion": "Li 39%, N 35%"}, {"frequency_cm-1": 282, "symmetry": "Eu", "allowed_in": "infrared", "gruneisen_parameter": 1.2, "slope_cm-1_per_GPa": 24.1, "kinetic_energy_and_motion": "H 47%, Li 25%, B 15%"}, {"frequency_cm-1": 292, "symmetry": "Eg", "allowed_in": "Raman", "gruneisen_parameter": 0.87, "slope_cm-1_per_GPa": 18.0, "kinetic_energy_and_motion": "Li 31%, H 31%, B 26%"}, {"frequency_cm-1": 301, "symmetry": "Au", "allowed_in": "infrared", "gruneisen_parameter": 1.46, "slope_cm-1_per_GPa": 31.2, "kinetic_energy_and_motion": "H 78%; turns BH₄ groups"}, {"frequency_cm-1": 311, "symmetry": "Eu", "allowed_in": "infrared", "gruneisen_parameter": 0.56, "slope_cm-1_per_GPa": 12.3, "kinetic_energy_and_motion": "N 39%, Li 32%, H 16%"}, {"frequency_cm-1": 312, "symmetry": "Eg", "allowed_in": "Raman", "gruneisen_parameter": 0.74, "slope_cm-1_per_GPa": 16.4, "kinetic_energy_and_motion": "H 44%, Li 30%, B 18%"}, {"frequency_cm-1": 314, "symmetry": "Eu", "allowed_in": "infrared", "gruneisen_parameter": 0.95, "slope_cm-1_per_GPa": 21.2, "kinetic_energy_and_motion": "Li 34%, N 30%, B 20%"}, {"frequency_cm-1": 314, "symmetry": "Ag", "allowed_in": "Raman", "gruneisen_parameter": 0.78, "slope_cm-1_per_GPa": 17.5, "kinetic_energy_and_motion": "N 37%, H 27%, Li 23%"}, {"frequency_cm-1": 322, "symmetry": "Ag", "allowed_in": "Raman", "gruneisen_parameter": 1.02, "slope_cm-1_per_GPa": 23.4, "kinetic_energy_and_motion": "H 57%, N 17%, Li 15%"}, {"frequency_cm-1": 325, "symmetry": "Au", "allowed_in": "infrared", "gruneisen_parameter": 0.94, "slope_cm-1_per_GPa": 21.7, "kinetic_energy_and_motion": "B 53%, H 23%, N 18%; shifts BH₄ groups"}, {"frequency_cm-1": 335, "symmetry": "Eg", "allowed_in": "Raman", "gruneisen_parameter": null, "slope_cm-1_per_GPa": null, "kinetic_energy_and_motion": "H 33%, Li 30%, B 26%"}, {"frequency_cm-1": 341, "symmetry": "Ag", "allowed_in": "Raman", "gruneisen_parameter": 1.0, "slope_cm-1_per_GPa": 24.1, "kinetic_energy_and_motion": "Li 54%, B 21%, H 17%"}, {"frequency_cm-1": 346, "symmetry": "Au", "allowed_in": "infrared", "gruneisen_parameter": 0.49, "slope_cm-1_per_GPa": 12.2, "kinetic_energy_and_motion": "Li 44%, N 28%, H 22%"}, {"frequency_cm-1": 348, "symmetry": "Eu", "allowed_in": "infrared", "gruneisen_parameter": 0.79, "slope_cm-1_per_GPa": 19.6, "kinetic_energy_and_motion": "Li 59%, N 18%"}, {"frequency_cm-1": 367, "symmetry": "Eu", "allowed_in": "infrared", "gruneisen_parameter": 0.49, "slope_cm-1_per_GPa": 12.7, "kinetic_energy_and_motion": "Li 61%, N 20%, H 16%"}, {"frequency_cm-1": 371, "symmetry": "Eg", "allowed_in": "Raman", "gruneisen_parameter": 0.73, "slope_cm-1_per_GPa": 19.1, "kinetic_energy_and_motion": "Li 69%, N 16%"}, {"frequency_cm-1": 372, "symmetry": "Ag", "allowed_in": "Raman", "gruneisen_parameter": 0.52, "slope_cm-1_per_GPa": 13.8, "kinetic_energy_and_motion": "Li 72%, N 23%"}, {"frequency_cm-1": 380, "symmetry": "Au", "allowed_in": "infrared", "gruneisen_parameter": 0.75, "slope_cm-1_per_GPa": 20.3, "kinetic_energy_and_motion": "Li 48%, N 31%, H 20%"}, {"frequency_cm-1": 389, "symmetry": "Eu", "allowed_in": "infrared", "gruneisen_parameter": 0.77, "slope_cm-1_per_GPa": 21.4, "kinetic_energy_and_motion": "Li 47%, N 27%, H 24%"}, {"frequency_cm-1": 394, "symmetry": "Eg", "allowed_in": "Raman", "gruneisen_parameter": 0.69, "slope_cm-1_per_GPa": 19.4, "kinetic_energy_and_motion": "Li 56%, N 29%"}, {"frequency_cm-1": 417, "symmetry": "Au", "allowed_in": "infrared", "gruneisen_parameter": null, "slope_cm-1_per_GPa": null, "kinetic_energy_and_motion": "Li 41%, H 30%, N 27%"}, {"frequency_cm-1": 417, "symmetry": "Eu", "allowed_in": "infrared", "gruneisen_parameter": 0.68, "slope_cm-1_per_GPa": 20.3, "kinetic_energy_and_motion": "H 42%, Li 42%"}, {"frequency_cm-1": 420, "symmetry": "Eg", "allowed_in": "Raman", "gruneisen_parameter": 0.63, "slope_cm-1_per_GPa": 18.9, "kinetic_energy_and_motion": "Li 43%, N 38%, H 17%"}, {"frequency_cm-1": 427, "symmetry": "Ag", "allowed_in": "Raman", "gruneisen_parameter": 0.97, "slope_cm-1_per_GPa": 29.5, "kinetic_energy_and_motion": "Li 61%, N 31%"}, {"frequency_cm-1": 432, "symmetry": "Au", "allowed_in": "infrared", "gruneisen_parameter": 0.92, "slope_cm-1_per_GPa": 28.2, "kinetic_energy_and_motion": "H 77%, Li 17%; turns BH₄ groups"}, {"frequency_cm-1": 434, "symmetry": "Eu", "allowed_in": "infrared", "gruneisen_parameter": 0.93, "slope_cm-1_per_GPa": 28.8, "kinetic_energy_and_motion": "H 62%, Li 33%; turns BH₄ groups"}, {"frequency_cm-1": 445, "symmetry": "Ag", "allowed_in": "Raman", "gruneisen_parameter": null, "slope_cm-1_per_GPa": null, "kinetic_energy_and_motion": "H 46%, Li 41%"}, {"frequency_cm-1": 469, "symmetry": "Eg", "allowed_in": "Raman", "gruneisen_parameter": 0.8, "slope_cm-1_per_GPa": 26.5, "kinetic_energy_and_motion": "H 92%; turns BH₄ groups"}, {"frequency_cm-1": 469, "symmetry": "Ag", "allowed_in": "Raman", "gruneisen_parameter": 0.73, "slope_cm-1_per_GPa": 24.3, "kinetic_energy_and_motion": "H 82%; turns BH₄ groups"}, {"frequency_cm-1": 470, "symmetry": "Au", "allowed_in": "infrared", "gruneisen_parameter": 0.72, "slope_cm-1_per_GPa": 24.2, "kinetic_energy_and_motion": "Li 79%"}, {"frequency_cm-1": 483, "symmetry": "Eu", "allowed_in": "infrared", "gruneisen_parameter": 0.96, "slope_cm-1_per_GPa": 33.1, "kinetic_energy_and_motion": "H 86%; turns BH₄ groups"}, {"frequency_cm-1": 484, "symmetry": "Au", "allowed_in": "infrared", "gruneisen_parameter": 1.16, "slope_cm-1_per_GPa": 40.1, "kinetic_energy_and_motion": "H 82%; turns BH₄ groups"}, {"frequency_cm-1": 486, "symmetry": "Ag", "allowed_in": "Raman", "gruneisen_parameter": 0.47, "slope_cm-1_per_GPa": 16.2, "kinetic_energy_and_motion": "Li 73%"}, {"frequency_cm-1": 489, "symmetry": "Eg", "allowed_in": "Raman", "gruneisen_parameter": 1.02, "slope_cm-1_per_GPa": 35.4, "kinetic_energy_and_motion": "H 88%; turns BH₄ groups"}, {"frequency_cm-1": 510, "symmetry": "Au", "allowed_in": "infrared", "gruneisen_parameter": 0.55, "slope_cm-1_per_GPa": 19.8, "kinetic_energy_and_motion": "Li 57%, H 28%"}, {"frequency_cm-1": 511, "symmetry": "Eu", "allowed_in": "infrared", "gruneisen_parameter": 0.53, "slope_cm-1_per_GPa": 19.2, "kinetic_energy_and_motion": "Li 70%, H 16%"}, {"frequency_cm-1": 517, "symmetry": "Ag", "allowed_in": "Raman", "gruneisen_parameter": 1.08, "slope_cm-1_per_GPa": 39.8, "kinetic_energy_and_motion": "H 87%; turns BH₄ groups"}, {"frequency_cm-1": 519, "symmetry": "Eg", "allowed_in": "Raman", "gruneisen_parameter": 0.45, "slope_cm-1_per_GPa": 16.7, "kinetic_energy_and_motion": "Li 68%, H 21%"}, {"frequency_cm-1": 659, "symmetry": "Ag", "allowed_in": "Raman", "gruneisen_parameter": -0.06, "slope_cm-1_per_GPa": -2.9, "kinetic_energy_and_motion": "H 87%; turns NH₂ groups"}, {"frequency_cm-1": 659, "symmetry": "Eu", "allowed_in": "infrared", "gruneisen_parameter": -0.06, "slope_cm-1_per_GPa": -2.6, "kinetic_energy_and_motion": "H 88%; turns NH₂ groups"}, {"frequency_cm-1": 668, "symmetry": "Eg", "allowed_in": "Raman", "gruneisen_parameter": -0.04, "slope_cm-1_per_GPa": -2.0, "kinetic_energy_and_motion": "H 84%; turns NH₂ groups"}, {"frequency_cm-1": 668, "symmetry": "Au", "allowed_in": "infrared", "gruneisen_parameter": -0.07, "slope_cm-1_per_GPa": -3.2, "kinetic_energy_and_motion": "H 87%; turns NH₂ groups"}, {"frequency_cm-1": 702, "symmetry": "Ag", "allowed_in": "Raman", "gruneisen_parameter": 0.16, "slope_cm-1_per_GPa": 8.0, "kinetic_energy_and_motion": "H 89%; turns NH₂ groups"}, {"frequency_cm-1": 703, "symmetry": "Eg", "allowed_in": "Raman", "gruneisen_parameter": 0.06, "slope_cm-1_per_GPa": 3.2, "kinetic_energy_and_motion": "H 83%; turns NH₂ groups"}, {"frequency_cm-1": 718, "symmetry": "Eu", "allowed_in": "infrared", "gruneisen_parameter": 0.13, "slope_cm-1_per_GPa": 6.8, "kinetic_energy_and_motion": "H 89%; turns NH₂ groups"}, {"frequency_cm-1": 742, "symmetry": "Au", "allowed_in": "infrared", "gruneisen_parameter": 0.18, "slope_cm-1_per_GPa": 9.3, "kinetic_energy_and_motion": "H 85%; turns NH₂ groups"}, {"frequency_cm-1": 1095, "symmetry": "Au", "allowed_in": "infrared", "gruneisen_parameter": 0.12, "slope_cm-1_per_GPa": 9.5, "kinetic_energy_and_motion": "H 85%; bends BH₄ groups"}, {"frequency_cm-1": 1095, "symmetry": "Ag", "allowed_in": "Raman", "gruneisen_parameter": 0.13, "slope_cm-1_per_GPa": 9.8, "kinetic_energy_and_motion": "H 85%, B 15%; bends BH₄ groups"}, {"frequency_cm-1": 1097, "symmetry": "Eu", "allowed_in": "infrared", "gruneisen_parameter": 0.12, "slope_cm-1_per_GPa": 9.7, "kinetic_energy_and_motion": "H 85%, B 15%; bends BH₄ groups"}, {"frequency_cm-1": 1099, "symmetry": "Eg", "allowed_in": "Raman", "gruneisen_parameter": 0.13, "slope_cm-1_per_GPa": 10.2, "kinetic_energy_and_motion": "H 85%; bends BH₄ groups"}, {"frequency_cm-1": 1147, "symmetry": "Ag", "allowed_in": "Raman", "gruneisen_parameter": 0.12, "slope_cm-1_per_GPa": 9.5, "kinetic_energy_and_motion": "H 86%; bends BH₄ groups"}, {"frequency_cm-1": 1148, "symmetry": "Eu", "allowed_in": "infrared", "gruneisen_parameter": 0.12, "slope_cm-1_per_GPa": 9.5, "kinetic_energy_and_motion": "H 87%; bends BH₄ groups"}, {"frequency_cm-1": 1151, "symmetry": "Au", "allowed_in": "infrared", "gruneisen_parameter": 0.11, "slope_cm-1_per_GPa": 9.2, "kinetic_energy_and_motion": "H 86%; bends BH₄ groups"}, {"frequency_cm-1": 1153, "symmetry": "Eg", "allowed_in": "Raman", "gruneisen_parameter": 0.12, "slope_cm-1_per_GPa": 10.0, "kinetic_energy_and_motion": "H 87%; bends BH₄ groups"}, {"frequency_cm-1": 1205, "symmetry": "Ag", "allowed_in": "Raman", "gruneisen_parameter": 0.09, "slope_cm-1_per_GPa": 7.5, "kinetic_energy_and_motion": "H 86%; bends BH₄ groups"}, {"frequency_cm-1": 1206, "symmetry": "Eu", "allowed_in": "infrared", "gruneisen_parameter": 0.08, "slope_cm-1_per_GPa": 7.0, "kinetic_energy_and_motion": "H 86%; bends BH₄ groups"}, {"frequency_cm-1": 1209, "symmetry": "Au", "allowed_in": "infrared", "gruneisen_parameter": 0.1, "slope_cm-1_per_GPa": 8.2, "kinetic_energy_and_motion": "H 86%; bends BH₄ groups"}, {"frequency_cm-1": 1210, "symmetry": "Eg", "allowed_in": "Raman", "gruneisen_parameter": 0.09, "slope_cm-1_per_GPa": 7.5, "kinetic_energy_and_motion": "H 86%; bends BH₄ groups"}, {"frequency_cm-1": 1266, "symmetry": "Eu", "allowed_in": "infrared", "gruneisen_parameter": 0.18, "slope_cm-1_per_GPa": 15.8, "kinetic_energy_and_motion": "H 97%; bends BH₄ groups"}, {"frequency_cm-1": 1269, "symmetry": "Au", "allowed_in": "infrared", "gruneisen_parameter": 0.18, "slope_cm-1_per_GPa": 15.8, "kinetic_energy_and_motion": "H 98%; bends BH₄ groups"}, {"frequency_cm-1": 1271, "symmetry": "Eg", "allowed_in": "Raman", "gruneisen_parameter": 0.18, "slope_cm-1_per_GPa": 16.6, "kinetic_energy_and_motion": "H 97%; bends BH₄ groups"}, {"frequency_cm-1": 1275, "symmetry": "Ag", "allowed_in": "Raman", "gruneisen_parameter": 0.18, "slope_cm-1_per_GPa": 16.4, "kinetic_energy_and_motion": "H 98%; bends BH₄ groups"}, {"frequency_cm-1": 1339, "symmetry": "Au", "allowed_in": "infrared", "gruneisen_parameter": 0.11, "slope_cm-1_per_GPa": 10.7, "kinetic_energy_and_motion": "H 100%; bends BH₄ groups"}, {"frequency_cm-1": 1341, "symmetry": "Ag", "allowed_in": "Raman", "gruneisen_parameter": 0.11, "slope_cm-1_per_GPa": 10.2, "kinetic_energy_and_motion": "H 100%; bends BH₄ groups"}, {"frequency_cm-1": 1344, "symmetry": "Eu", "allowed_in": "infrared", "gruneisen_parameter": 0.13, "slope_cm-1_per_GPa": 12.5, "kinetic_energy_and_motion": "H 100%; bends BH₄ groups"}, {"frequency_cm-1": 1344, "symmetry": "Eg", "allowed_in": "Raman", "gruneisen_parameter": 0.13, "slope_cm-1_per_GPa": 12.0, "kinetic_energy_and_motion": "H 100%; bends BH₄ groups"}, {"frequency_cm-1": 1545, "symmetry": "Eg", "allowed_in": "Raman", "gruneisen_parameter": null, "slope_cm-1_per_GPa": null, "kinetic_energy_and_motion": "H 92%; bends NH₂ groups"}, {"frequency_cm-1": 1552, "symmetry": "Eu", "allowed_in": "infrared", "gruneisen_parameter": -0.02, "slope_cm-1_per_GPa": -1.8, "kinetic_energy_and_motion": "H 92%; bends NH₂ groups"}, {"frequency_cm-1": 1553, "symmetry": "Ag", "allowed_in": "Raman", "gruneisen_parameter": -0.02, "slope_cm-1_per_GPa": -2.7, "kinetic_energy_and_motion": "H 92%; bends NH₂ groups"}, {"frequency_cm-1": 1565, "symmetry": "Au", "allowed_in": "infrared", "gruneisen_parameter": -0.01, "slope_cm-1_per_GPa": -1.6, "kinetic_energy_and_motion": "H 92%; bends NH₂ groups"}, {"frequency_cm-1": 2358, "symmetry": "Au", "allowed_in": "infrared", "gruneisen_parameter": 0.05, "slope_cm-1_per_GPa": 9.0, "kinetic_energy_and_motion": "H 98%; stretches B–H"}, {"frequency_cm-1": 2359, "symmetry": "Ag", "allowed_in": "Raman", "gruneisen_parameter": 0.06, "slope_cm-1_per_GPa": 9.6, "kinetic_energy_and_motion": "H 99%; stretches B–H"}, {"frequency_cm-1": 2359, "symmetry": "Eg", "allowed_in": "Raman", "gruneisen_parameter": 0.06, "slope_cm-1_per_GPa": 10.2, "kinetic_energy_and_motion": "H 99%; stretches B–H symmetrically"}, {"frequency_cm-1": 2362, "symmetry": "Eu", "allowed_in": "infrared", "gruneisen_parameter": 0.06, "slope_cm-1_per_GPa": 9.9, "kinetic_energy_and_motion": "H 99%; stretches B–H"}, {"frequency_cm-1": 2396, "symmetry": "Au", "allowed_in": "infrared", "gruneisen_parameter": 0.06, "slope_cm-1_per_GPa": 10.9, "kinetic_energy_and_motion": "H 92%; stretches B–H antisymmetrically"}, {"frequency_cm-1": 2401, "symmetry": "Eu", "allowed_in": "infrared", "gruneisen_parameter": 0.08, "slope_cm-1_per_GPa": 13.4, "kinetic_energy_and_motion": "H 92%; stretches B–H antisymmetrically"}, {"frequency_cm-1": 2411, "symmetry": "Ag", "allowed_in": "Raman", "gruneisen_parameter": 0.07, "slope_cm-1_per_GPa": 12.8, "kinetic_energy_and_motion": "H 92%; stretches B–H antisymmetrically"}, {"frequency_cm-1": 2414, "symmetry": "Ag", "allowed_in": "Raman", "gruneisen_parameter": 0.1, "slope_cm-1_per_GPa": 17.7, "kinetic_energy_and_motion": "H 91%; stretches B–H antisymmetrically"}, {"frequency_cm-1": 2415, "symmetry": "Eg", "allowed_in": "Raman", "gruneisen_parameter": 0.08, "slope_cm-1_per_GPa": 13.1, "kinetic_energy_and_motion": "H 91%; stretches B–H antisymmetrically"}, {"frequency_cm-1": 2418, "symmetry": "Eg", "allowed_in": "Raman", "gruneisen_parameter": 0.1, "slope_cm-1_per_GPa": 17.5, "kinetic_energy_and_motion": "H 90%; stretches B–H antisymmetrically"}, {"frequency_cm-1": 2418, "symmetry": "Eu", "allowed_in": "infrared", "gruneisen_parameter": 0.09, "slope_cm-1_per_GPa": 15.2, "kinetic_energy_and_motion": "H 91%; stretches B–H antisymmetrically"}, {"frequency_cm-1": 2423, "symmetry": "Au", "allowed_in": "infrared", "gruneisen_parameter": 0.11, "slope_cm-1_per_GPa": 19.7, "kinetic_energy_and_motion": "H 90%; stretches B–H antisymmetrically"}, {"frequency_cm-1": 2431, "symmetry": "Ag", "allowed_in": "Raman", "gruneisen_parameter": 0.13, "slope_cm-1_per_GPa": 21.9, "kinetic_energy_and_motion": "H 90%; stretches B–H antisymmetrically"}, {"frequency_cm-1": 2444, "symmetry": "Au", "allowed_in": "infrared", "gruneisen_parameter": 0.12, "slope_cm-1_per_GPa": 21.0, "kinetic_energy_and_motion": "H 91%; stretches B–H antisymmetrically"}, {"frequency_cm-1": 2446, "symmetry": "Eu", "allowed_in": "infrared", "gruneisen_parameter": 0.13, "slope_cm-1_per_GPa": 21.9, "kinetic_energy_and_motion": "H 90%; stretches B–H antisymmetrically"}, {"frequency_cm-1": 2450, "symmetry": "Eg", "allowed_in": "Raman", "gruneisen_parameter": 0.12, "slope_cm-1_per_GPa": 21.6, "kinetic_energy_and_motion": "H 90%; stretches B–H antisymmetrically"}, {"frequency_cm-1": 3421, "symmetry": "Eu", "allowed_in": "infrared", "gruneisen_parameter": 0.03, "slope_cm-1_per_GPa": 8.1, "kinetic_energy_and_motion": "H 95%; stretches N–H symmetrically"}, {"frequency_cm-1": 3421, "symmetry": "Ag", "allowed_in": "Raman", "gruneisen_parameter": 0.04, "slope_cm-1_per_GPa": 9.4, "kinetic_energy_and_motion": "H 95%; stretches N–H symmetrically"}, {"frequency_cm-1": 3422, "symmetry": "Eg", "allowed_in": "Raman", "gruneisen_parameter": 0.04, "slope_cm-1_per_GPa": 8.9, "kinetic_energy_and_motion": "H 95%; stretches N–H symmetrically"}, {"frequency_cm-1": 3422, "symmetry": "Au", "allowed_in": "infrared", "gruneisen_parameter": 0.04, "slope_cm-1_per_GPa": 8.6, "kinetic_energy_and_motion": "H 95%; stretches N–H symmetrically"}, {"frequency_cm-1": 3489, "symmetry": "Eu", "allowed_in": "infrared", "gruneisen_parameter": 0.03, "slope_cm-1_per_GPa": 7.3, "kinetic_energy_and_motion": "H 92%; stretches N–H antisymmetrically"}, {"frequency_cm-1": 3490, "symmetry": "Eg", "allowed_in": "Raman", "gruneisen_parameter": 0.03, "slope_cm-1_per_GPa": 7.7, "kinetic_energy_and_motion": "H 92%; stretches N–H antisymmetrically"}, {"frequency_cm-1": 3490, "symmetry": "Au", "allowed_in": "infrared", "gruneisen_parameter": 0.03, "slope_cm-1_per_GPa": 7.6, "kinetic_energy_and_motion": "H 92%; stretches N–H antisymmetrically"}, {"frequency_cm-1": 3491, "symmetry": "Ag", "allowed_in": "Raman", "gruneisen_parameter": 0.03, "slope_cm-1_per_GPa": 8.1, "kinetic_energy_and_motion": "H 92%; stretches N–H antisymmetrically"}], "bulk_modulus_GPa": 14, "percent_change_of_axes_for_1_percent_of_volume": {"a": 0.16, "c": 0.67}}, "structure": {"cell": {"a": 14.282, "c": 8.998}, "sites": [["Li", "18f", 0.0316, 0.1483, 0.0831], ["Li", "18f", 0.0455, 0.6045, 0.8872], ["B", "18f", 0.0094, 0.4198, 0.844], ["N", "18f", 0.0292, 0.1566, 0.8537], ["H", "18f", 0.0082, 0.7249, 0.8898], ["H", "18f", 0.0096, 0.5253, 0.2412], ["H", "18f", 0.0141, 0.7568, 0.4412], ["H", "18f", 0.0366, 0.1309, 0.7508], ["H", "18f", 0.0679, 0.4745, 0.946], ["H", "18f", 0.0892, 0.2357, 0.8526]], "relaxed_in": "r²SCAN", "starting_structure": "a calculated one from the Materials Project"}, "ground_state": {"method": "r²SCAN", "program": "dft", "energy_above_hull_meV_per_atom": 17, "magnetic_order": "none"}, "notes_on_the_results": {"notes": ["The lines at 98, 121, 131, 139, 172, 200, 200, 230, 335, 417, 445 and 1545 cm⁻¹ move too unevenly on the two sides to have a single slope. Squeezing and stretching give Grüneisen parameters of 2.56 and −0.69 at 98 cm⁻¹; 2.16 and −0.63 at 121 cm⁻¹; 2.18 and −1.17 at 131 cm⁻¹; 1.51 and 0.24 at 139 cm⁻¹; 1.68 and 0.64 at 172 cm⁻¹; 0.83 and −0.02 at 200 cm⁻¹; 1.37 and −0.17 at 200 cm⁻¹; 1.37 and 0.60 at 230 cm⁻¹; 1.04 and 0.49 at 335 cm⁻¹; 0.59 and 0.14 at 417 cm⁻¹; 0.51 and 0.09 at 445 cm⁻¹; 0.01 and −0.09 at 1545 cm⁻¹. Any other figure for such a line is the mean of the two sides', and counts as no value.", "A separate calculation of its harmonic spectrum, by frozen waves, found no imaginary mode at its own wavevectors."]}, "run_times": {"this_property": ["r²SCAN relaxation in a fixed cell, 5 runs (60 atoms, 80 k-points): from 11 s (3 steps) to 27 s (7 steps) on 16 vCPUs (AMD EPYC), summing to 83 s.", "r²SCAN DFPT Γ-point phonons with their ground state, 3 runs (60 atoms, 3×3×3 k-mesh): 37 to 85 s each on 16 vCPUs, summing to 3.2 min.", "Together these used 74 vCPU-minutes."]}}